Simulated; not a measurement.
{"formula": "Y6AgGe2", "space_group": "P-62m", "property": "orbital make-up of the electronic states", "method": {"name": "r²SCAN, with Löwdin's projections of the states", "program": "our DFT code", "known_error": "In our tests on 61 crystals, our DFT code and VASP agreed within 0.05 eV on a centre and 1 point on a share nine times in ten, but another choice of orbitals often changes a share by 10 to 60% of itself, and typically moves a centre by 0.1 eV, or by 0.3 for an early metal's d and 0.7 for a metal's p."}, "notes": ["Our DFT code projects the states on free atoms' orbitals, made orthogonal by Löwdin's method, and our own script averages over energy, so counts and shares are approximate.", "A shell's centre is the mean energy of the middle 80% of its filled states, over all its element's atoms, and its marks are the means around their 10% and 90% points. Its count includes its share of the bonds, so a formally empty shell has one too.", "Energies are from the Fermi level, and states are counted down to −12 eV, or −17 for Y 4d, Ge 4s and Ge 4p. A shell may have gaps between its marks, so its centre is a mean and needn't be a level. Weight in a distant band can pull a mark far out, and the centre too.", "Densities of states are of both spins, and are converged to about 5%, except beside narrow peaks and in dips. Those at the Fermi level are averaged over about 0.1 eV, so beside a steep edge they take in its tail.", "The rest of the states lies in shells that aren't named, such as most elements' outer s, or in no orbital, as between the atoms. Most metals' empty p shells aren't projected on, so their neighbours' counts and shares take in part of that weight.", "The d shell of Y is wide enough to take in part of the neighbours' states, so its weight in the filled states and at the Fermi level can be too high.", "The remaining notes are on the crystal's structure and ground state.", "r²SCAN can give a metal moments that are too large, or that the real one lacks, and can choose the wrong order."], "values": {"filled_shells": {"Y 4d": {"electrons_per_atom": 2.0, "centre_eV": -1.52, "lower_mark_eV": -4.8, "upper_mark_eV": -0.3}, "Ag 4d": {"electrons_per_atom": 9.7, "centre_eV": -5.35, "lower_mark_eV": -5.5, "upper_mark_eV": -5.2}, "Ge 4s": {"electrons_per_atom": 1.4, "centre_eV": -8.27, "lower_mark_eV": -8.7, "upper_mark_eV": -7.0}, "Ge 4p": {"electrons_per_atom": 3.3, "centre_eV": -2.08, "lower_mark_eV": -3.3, "upper_mark_eV": -0.8}}, "states_at_the_fermi_level_per_eV_per_atom": 0.44, "mean_states_per_eV_per_atom_in_ranges_from_the_fermi_level": {"−1.5 to 0 eV": 0.74, "−0.3 to 0 eV": 0.39, "0 to 0.3 eV": 0.52, "0 to 1.5 eV": 0.81}, "shares_at_the_fermi_level_percent": {"Y 4d": 86, "Ge 4p": 3, "Ag 4d": 1, "the rest": 10}, "states_at_the_fermi_level_per_eV_per_atom_of_its_element": {"Y 4d": 0.57, "Ag 4d": 0.036, "Ge 4s": 0.004, "Ge 4p": 0.065}}, "structure": {"cell": {"a": 8.037, "c": 4.26}, "sites": [["Y", "3f", 0.4068, 0, 0], ["Y", "3g", 0.7351, 0, 0.5], ["Ag", "1a", 0, 0, 0], ["Ge", "2d", "1/3", "2/3", 0.5]], "relaxed_in": "r²SCAN", "starting_structure": "a calculated one from the Open Quantum Materials Database"}, "ground_state": {"method": "r²SCAN", "program": "our DFT code", "energy_above_hull_meV_per_atom": 66, "magnetic_order": "ferromagnetic"}, "notes_on_the_results": {"notes": ["Within 1.5 eV of the Fermi level the density of states, per eV and atom and averaged over about 0.1 eV, is highest (1.33) at +0.55 eV. It stays above half of that from +0.33 to +1.23 eV. Within 1.5 eV of the Fermi level it is lowest (0.32) at −0.15 eV."]}, "run_times": {"this_property": ["Our DFT code, r²SCAN single point with density of states (9 atoms, 200 k-points, 1,600-point k-mesh for the density of states, spin-polarised): 64 s on 16 vCPUs (Intel Xeon)."]}}